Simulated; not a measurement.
{"formula": "Mg4TeSe2S", "space_group": "P-4m2", "property": "point defect", "of": {"defect": "S vacancy"}, "method": {"name": "r²SCAN+rVV10 supercell at one k-point, searched from several starting structures in PBEsol, corrected for its size, and set against HSE06's band edges", "program": "VASP 6.6.1, with our DFT code for the band edges and the permittivity, and pydefect 0.10.1 for the correction", "known_error": "Seven anion vacancies' levels were 0.6 eV from measured ones on average; formation energies were 0.5 eV off for Schottky and Frenkel pairs, nearly all in halides, and a like calculation of neutral oxygen vacancies was 0.8 eV off."}, "notes": ["Charges from +2 to −2 were calculated, in a supercell of 48 atoms whose images lie 9.5 Å apart. There, at one mean-value k-point, away from Γ, VASP relaxed 13 defect structures with PBEsol, and then, with r²SCAN+rVV10, the best at each charge that the defect held. A relaxation stops, often at its first step in the second functional, once it is predicted to gain under 4 meV more in the first or 8 meV in the second, and that gain is counted. One that runs out of steps may have up to 50 meV left. The size correction (after Kumagai and Oba) uses a static permittivity of 6.8 to 6.9 by axis.", "The remaining notes are on the crystal's structure and ground state.", "The gap in r²SCAN+rVV10 is typically 20 to 30% too narrow, by our tests."], "caution": "Some of these results are doubtful; see the notes after them.", "values": {"host_band_gap_eV": 2.86, "stable_charges": [2, 1, 0], "transition_levels": [{"charges": "+2/+1", "above_valence_band_eV": 1.12, "below_conduction_band_eV": 1.74}, {"charges": "+1/0", "above_valence_band_eV": 1.2, "below_conduction_band_eV": 1.66}], "formation_energy_with_fermi_level_at_valence_band_top_eV": {"+2": -0.88, "+1": 0.23, "0": 1.43, "-1": 4.35, "-2": 7.99}, "formation_energy_with_fermi_level_in_mid_gap_eV": 1.43, "growth_for_these_energies": {"favours_the_defect": "most", "chemical_potentials_from_elements_at_0_K_eV": {"S": -3.4}, "in_equilibrium_with": ["the phases into which the crystal would decompose, in its place", "elemental Mg", "solid MgS from the Materials Project"]}, "opposite_growth": {"chemical_potentials_from_elements_at_0_K_eV": {"S": -1.43}, "in_equilibrium_with": ["the phases into which the crystal would decompose, in its place", "solid MgS from the Materials Project", "solid MgTe from the Materials Project", "solid MgTe₂ from the Materials Project"], "adds_to_formation_energy_eV": 1.97}, "unpaired_electrons": {"+2": 0, "+1": 1, "0": 0}, "capture_of_a_carrier": {"charge_before": 1, "captures": "electron", "zero_phonon_line_eV": 1.66, "relaxation_energy_eV": 0.89, "mean_phonon_energy_meV": 22, "huang_rhys_factor": 40.1, "classical_barrier_to_nonradiative_capture_eV": 0.17, "emission_peak_if_radiative_eV": 0.78, "emission_width_at_300_K_eV": 0.52}}, "structure": {"cell": {"a": 4.259, "c": 11.794}, "sites": [["Mg", "2g", 0, 0.5, 0.1467], ["Mg", "2g", 0, 0.5, 0.6077], ["Te", "1a", 0, 0, 0], ["Se", "2f", 0.5, 0.5, 0.2702], ["S", "1d", 0, 0, 0.5]], "relaxed_in": "r²SCAN+rVV10", "starting_structure": "a calculated one, made by putting other elements into a structure from the Materials Project or the Crystallography Open Database and relaxing it with the learned potential PET-OMat"}, "ground_state": {"method": "r²SCAN+rVV10", "program": "our DFT code", "energy_above_hull_meV_per_atom": 48, "magnetic_order": "none"}, "notes_on_the_results": {"notes": ["Aligned by the mean electrostatic potential, HSE06's valence-band top lies 0.30 eV below r²SCAN+rVV10's, and its conduction-band bottom 0.03 eV above r²SCAN+rVV10's, whose gap is 2.53 eV with the supercell's settings. These values leave out spin–orbit coupling, which narrows the ground state's gap by 0.05 eV. Unless it is said below, a deep level stays put while those edges move, so its depth changes by that edge's shift.", "No negative state was found to be stable in the gap (though the crossing (0/−1) lies only 0.05 eV inside the conduction band).", "At a charge of +2, its 4 nearest Mg (at first 2.48 Å away) move about 0.7 Å outwards. At a charge of +1, with one unpaired electron, its 4 nearest Mg (at first 2.48 Å away) move about 0.2 Å outwards. At a charge of 0, its 4 nearest Mg (at first 2.48 Å away) move about 0.2 Å inwards.", "These energies put the crystal 48 meV per atom above its competing phases of other formulas, so it is taken as level with them, which narrows the chemical potentials' range or fixes them.", "At a charge of +1 the defect can capture an electron from the conduction-band bottom, which frees 1.66 eV. The atoms then move, by 4.6 amu^½ Å in mass-weighted distance, and give 0.89 eV to phonons, so the emission peaks at 0.78 eV. Of that relaxation, 0.15 eV is the correction for the cell's size, mostly for the ions' polarisation beyond it. The motion and its forces are only those within the cell. By the forces that set off that motion, the phonons' mean energy is 22 meV, and so the Huang–Rhys factor is 40. That makes the band 0.33 eV wide at half its height in the cold, and 0.52 eV at 300 K. The two states' parabolas cross 0.17 eV up, which is the classical barrier to capture without light. Any error in HSE06's gap passes into these energies. Stiff modes rule the phonons' mean energy, so the Huang–Rhys factor is a lower bound. In our tests in GaN, this method's emission peaks were 0.15 to 0.9 eV too low.", "With the Fermi level less than 0.44 eV above the valence-band top its energy is below zero, so it would form until it had pushed the Fermi level back.", "The charge +1 is stable by only 0.04 eV, which is within this method's error, so it may not be stable at all. HSE06 often makes so wide a gap too narrow, by a few tenths of an eV or, in the widest, by over 2 eV, so levels may lie further from one edge or both than is given, and one just inside the true gap may be missed. The edges' error also passes into the formation energies of charged states, and of those with a shallow or localised carrier."]}, "run_times": {"this_property": ["Our DFT code, r²SCAN single point, 2 runs (8 atoms): 8 s (50 k-points) and 14 s (196 k-points) on 4 vCPUs (AMD EPYC).", "Our DFT code, r²SCAN single point with band energies, 2 runs (8 atoms, 50 k-points): 8 s (bands at 11 k-points) and 14 s (bands at 41 k-points) on 4 vCPUs (AMD EPYC).", "Our DFT code, HSE06 single point with band energies (8 atoms, 50 k-points, bands at 3 k-points): 52 s on 16 vCPUs (AMD EPYC).", "Our DFT code, r²SCAN single point with band energies (8 atoms, 147 k-points, bands at 4 k-points): 11 s on 4 vCPUs (AMD EPYC).", "Our DFT code, r²SCAN DFPT Γ-point phonons, permittivity and Born charges with their ground state (8 atoms, 100 k-points, further k-points of its own for the field's response): 35 s on 16 vCPUs (AMD EPYC).", "pydefect, finite-size charge corrections, 15 runs: 2 to 5 s each on 4 vCPUs, summing to 37 s.", "Its runs, timed or not, include those on the perfect crystal, and any on an element, but not those behind its hull of competing phases."]}}